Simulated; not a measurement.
{"formula": "CsRbFeBr4", "space_group": "P-1", "property": "Bader charges", "method": {"name": "r²SCAN+U+rVV10 (U = 2.5 eV on Fe), with Bader's analysis of the density", "program": "our DFT code", "known_error": "In our tests on over 100 crystals, our DFT code's and VASP's mean charges of an element differed by 0.01 e in the median, and by about 0.3 e at most, in perchlorates, where our DFT code's match a calculation with all the electrons."}, "notes": ["A Bader charge is not an oxidation state: in a salt it's usually smaller, and in an alloy it also counts how the atoms share the space.", "Our own script averages the atoms' charges, and gives any maximum of the density on a bond between two like atoms of a non-metal or metalloid to those atoms.", "The remaining notes are on the crystal's structure and ground state.", "In our tests on five chlorides and bromides, the gap in r²SCAN with a U was up to 1.5 eV too narrow.", "r²SCAN+U+rVV10 can choose the wrong magnetic order, or give one to a crystal that really has none.", "With a U, an order of the d orbitals can distort a crystal far more than it really does."], "values": {"mean_charges_e": {"Cs": 0.86, "Rb": 0.85, "Fe": 1.16, "Br": -0.72}, "mean_basin_volumes_Å3": {"Cs": 40.0, "Rb": 28.4, "Fe": 14.1, "Br": 41.8}}, "structure": {"cell": {"a": 6.861, "b": 7.57, "c": 10.039, "alpha": 90.29, "beta": 106.86, "gamma": 90.38}, "sites": [["Cs", "2i", 0.2339, 0.2484, 0.4049], ["Rb", "2i", 0.3349, 0.7447, 0.0312], ["Fe", "2i", 0.1051, 0.247, 0.7818], ["Br", "2i", 0.1845, 0.2493, 0.0391], ["Br", "2i", 0.2523, 0.7472, 0.3515], ["Br", "2i", 0.272, 0.5101, 0.7227], ["Br", "2i", 0.2788, 0.988, 0.728]], "relaxed_in": "r²SCAN+U+rVV10 (U = 2.5 eV on Fe)", "starting_structure": "a calculated one from the Alexandria database"}, "ground_state": {"method": "r²SCAN+U+rVV10", "program": "our DFT code", "energy_above_hull_meV_per_atom": 21, "magnetic_order": "antiferromagnetic"}, "notes_on_the_results": {"notes": ["The remaining notes are on the crystal's structure and ground state.", "The crystal's relaxation began in space group P2_1/m with 14 atoms in the primitive cell, and didn't keep that symmetry."]}, "run_times": {"this_property": ["Our DFT code, r²SCAN+U+rVV10 single point with Bader charges (28 atoms, 45 k-points, spin-polarised): 98 s on 16 vCPUs (Intel Xeon)."]}}